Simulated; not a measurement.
{"series": "ScCl3*, on the clean faces of conductors", "what_changes": "the face", "about": "These values are gathered from the members' own records, and the series may have further members that aren't given here. A pair of members is compared in the methods that have both. The methods disagree on it if two put it in opposite orders, each by more than any stated margin, and it's otherwise too close to tell if one is within that margin. Signs are counted likewise. A percentage is null where the mean size is within the margin. Agreement between methods doesn't show that they're right.", "quantities": [{"quantity": "the energy of ScCl3(g) → ScCl3*, in eV", "methods_and_checks": ["Plane-wave PAW DFT. rev-vdW-DF2 made the structures and vibrations, from starts that learned potentials proposed, and r²SCAN+rVV10, optB88-vdW and RPBE are single points on those structures. optB88-vdW is close kin to rev-vdW-DF2, so their agreement shows little, and RPBE has no dispersion, so it binds large fragments too weakly. A star marks what is adsorbed. Each fragment is alone in its cell on a clean face, where a film that grows is crowded and rough. Energies are electronic, with no zero-point energy unless they say so. Against 9 binding energies of H, O and small molecules on Ru, Rh and Ir, derived from measurements, the mean absolute error was 0.33 eV (29% of the mean size) in rev-vdW-DF2, 0.49 (43%) in r²SCAN+rVV10, 0.33 (29%) in optB88-vdW and 0.29 (25%) in RPBE. In rev-vdW-DF2, all of them were too strong. RPBE's error is mostly that of NH₃ and two alkanes, which it binds too weakly or not at all. In rev-vdW-DF2, 7 differences between them of over 0.2 eV (0.61 on average) were 25% off, and 100% had the right sign. So rev-vdW-DF2 missed our pass mark (0.2 eV and 25%, with differences under 50% off and 85% right in sign). Trends between faces are barely tested. No measured case had a halogen, a precursor or a large ligand, or was on Mo or a compound. In all 26 whole reactions that were checked against tabulated enthalpies (of metal halides, carbonyls and RuO₄), all four methods put the way from the gaseous precursor to the film too far uphill, by a mean 1.6 to 1.9 eV a molecule (47% to 57% of the mean size). Their spread doesn't show this error, and how it's shared among the steps is unknown."], "members": [{"member": "Al₃Sc(111)", "rev-vdW-DF2": -2.97, "r²SCAN+rVV10": -3.12, "optB88-vdW": -3.06, "RPBE": -1.82}, {"member": "ScSi(010)", "rev-vdW-DF2": -3.99, "r²SCAN+rVV10": -4.23, "optB88-vdW": -4.13, "RPBE": -2.87}], "agreement": {"margin": 0.05, "all methods but RPBE": {"on_each_member's_sign": {"agree": 2, "disagree": 0}, "on_each_pair's_order": {"agree": 1, "disagree": 0}}, "all methods": {"on_each_member's_sign": {"agree": 2, "disagree": 0}, "on_each_pair's_order": {"agree": 1, "disagree": 0}}, "r²SCAN+rVV10 against rev-vdW-DF2": {"on_each_member's_sign": {"agree": 2, "disagree": 0}, "on_each_pair's_order": {"agree": 1, "disagree": 0}, "mean_difference": -0.195, "mean_absolute_difference_as_percent_of_the_mean_size": 5.6, "mean_absolute_difference_in_changes_between_members_as_percent_of_their_mean_size": 8.8}, "optB88-vdW against rev-vdW-DF2": {"on_each_member's_sign": {"agree": 2, "disagree": 0}, "on_each_pair's_order": {"agree": 1, "disagree": 0}, "mean_difference": -0.115, "mean_absolute_difference_as_percent_of_the_mean_size": 3.3, "mean_absolute_difference_in_changes_between_members_as_percent_of_their_mean_size": 4.9}, "RPBE against rev-vdW-DF2": {"on_each_member's_sign": {"agree": 2, "disagree": 0}, "on_each_pair's_order": {"agree": 1, "disagree": 0}, "mean_difference": 1.14, "mean_absolute_difference_as_percent_of_the_mean_size": 32.6, "mean_absolute_difference_in_changes_between_members_as_percent_of_their_mean_size": 2.9}}}]}